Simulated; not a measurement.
{"formula": "Ba3ZnSb2O9", "space_group": "P6_3/mmc", "property": "relaxed structure and ground state", "method": {"name": "PBE", "program": "dft", "in_general": "The crystal is relaxed with density functional theory in a plane-wave PAW code, using PBE, a GGA functional, with spin. DFT starts from a learned potential's guess (PET-MAD or PET-OMat) where that lies near the starting structure, and from the starting structure too where the guess goes far. A few collinear magnetic orders are tried wherever a moment survives, and the relaxation keeps the starting symmetry unless such an order lowers it. All this is at 0 K, for perfectly ordered crystals, without zero-point energy, spin–orbit coupling, a Hubbard U or long-range dispersion forces."}, "structure": {"cell": {"a": 5.922, "c": 14.69}, "sites": [["Ba", "2b", 0, 0, 0.25], ["Ba", "4f", "1/3", "2/3", 0.0868], ["Zn", "2a", 0, 0, 0], ["Sb", "4f", "1/3", "2/3", 0.652], ["O", "6h", 0.5176, 0.0352, 0.25], ["O", "12k", 0.169, 0.338, 0.5842]], "relaxed_in": "PBE", "starting_structure": "a measured one from the Crystallography Open Database", "before_relaxation": {"space_group": "P6_3/mmc", "cell": {"a": 5.854, "c": 14.45}, "sites": [["Ba", "2b", 0, 0, 0.25], ["Ba", "4f", "1/3", "2/3", 0.0898], ["Zn", "2a", 0, 0, 0], ["Sb", "4f", "1/3", "2/3", 0.6518], ["O", "6h", 0.5191, 0.0382, 0.25], ["O", "12k", 0.1693, 0.3386, 0.5843]]}}, "values": {"volume_Å3_per_atom": 14.87, "density_g_per_cm3": 6.44, "formation_energy_eV_per_atom": -2.048, "band_gap_eV": 2.05, "least_direct_gap_eV": 2.05, "magnetic_order": "none"}, "measured": ["Measured at an unlisted temperature: a = 5.854 Å and c = 14.450 Å (Lufaso et al., Chemistry of Materials, 2005; COD 4000605). The relaxed volume is 4.0% larger. In the measured cell, the relaxed fractional coordinates put every atom within 0.05 Å of its measured place."], "notes_on_the_results": {"notes": ["Relaxed Ba₃ZnSb₂O₉: space group P6_3/mmc, 30 atoms in the primitive cell, 14.87 Å³ per atom, 6.44 g/cm³", "Neighbours: Ba1 has 12 O (6 at 2.97 and 6 at 2.99 Å) [BaO₁₂ anticuboctahedron]. Ba2 has 12 O (6 at 2.96, 3 at 3.02 and 3 at 3.05 Å) [BaO₁₂ cuboctahedron]. Zn has 6 O at 2.13 Å [ZnO₆ octahedron]. Sb has 6 O (3 at 1.96 and 3 at 2.10 Å) [SbO₆ octahedron, angles 78 to 96°]. O1 has 2 Sb at 2.10 Å (87° apart) and 4 Ba (2 at 2.97 and 2 at 3.05 Å). O2 has 1 Sb at 1.96 Å, 1 Zn at 2.13 Å (Sb–O–Zn 175°) and 4 Ba (2 at 2.96, 1 at 2.99 and 1 at 3.02 Å). The shortest Sb–Sb distance is 2.88 Å, Ba–Sb 3.51 Å and Ba–Zn 3.65 Å.", "Formation energy: −2.048 eV per atom, from bcc Ba (space group Im-3m), hcp Zn (space group P6_3/mmc), rhombohedral Sb (space group R-3m) and O₂ molecules.", "Magnetism: no moments survive from a start with parallel spins.", "Band gap (PBE): 2.05 eV, direct, at Γ."]}, "run_times": {"this_calculation": ["PBE single point, 2 runs (30 atoms): 15 s (32 k-points, spin-polarised) and 27 s (147 k-points) on 4 vCPUs.", "PBE relaxation (30 atoms, 32 k-points, 7 steps): 27 s on 4 vCPUs (Intel Xeon).", "PBE single point with band energies (30 atoms, 32 k-points, bands at 40 k-points): 10 s on 16 vCPUs (AMD EPYC).", "PBE single point with band energies (30 atoms, 32 k-points, bands at 3 k-points): 14 s on 4 vCPUs (Intel Xeon).", "Together these used 8.2 vCPU-minutes."]}}